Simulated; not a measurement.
{"formula": "Sc5Ni2Ga5", "space_group": "C2/m", "property": "optical response and colour of a metal", "method": {"name": "r²SCAN", "program": "dft", "known_error": "In our tests on 21 metals, its reflectance near 633 nm missed the measured one by 4 percentage points in the median, but by 19 to 28 in copper, TiN and AuAl₂, and in an earlier test by 38 in VN."}, "notes": ["The spectrum is that of independent particles, without local fields or spin–orbit coupling. The free electrons' damping isn't calculated, but taken as 0.1 eV. The transitions between bands are smeared by 0.1 eV, and their lifetimes, which would smooth peaks and dips, are left out.", "A reflectance is a flat surface's at normal incidence, and the colour is that of its mirror reflection in daylight. They and ε are means over polarisations. The film is free-standing and has that mean ε, and the sunlight is AM1.5G. The sphere is far smaller than the wavelength, and a value for a range is a mean over photon energy.", "The lowest plasmon is taken as the first energy at which ε₁ rises through zero with an ε₂ under 2, or under 5 if that zero is sharp. The strongest peak of energy loss can lie far higher. Over 8 eV ε₁ often grazes zero, so the plasmon can be many eV wide, and another zero could have counted. Its energy hasn't been tested against measurement."], "structure": {"cell": {"a": 14.155, "b": 4.259, "c": 8.807, "beta": 128.41}, "sites": [["Sc", "2a", 0, 0, 0], ["Sc", "4i", 0.1395, 0, 0.8343], ["Sc", "4i", 0.1573, 0, 0.4829], ["Ni", "4i", 0.3422, 0, 0.879], ["Ga", "2d", 0, 0.5, 0.5], ["Ga", "4i", 0.2576, 0, 0.2542], ["Ga", "4i", 0.4781, 0, 0.7766]], "relaxed_in": "r²SCAN", "starting_structure": "a calculated one from the Alexandria database"}, "values": {"unscreened_plasma_energy_of_free_electrons_eV": 2.55, "polarisation_of_plasmon_and_onset": "none, as they are those of the mean ε", "lowest_plasmon_eV": 14.38, "interband_onset_eV": null, "reflectance_percent": {"450 nm": 51, "550 nm": 52, "633 nm": 50, "650 nm": 50}, "permittivity_at_633_nm": {"ε1": 4.0, "ε2": 19}, "interband_ε2": {"0.5 eV": 53, "0.75 eV": 33, "1 eV": 29, "1.25 eV": 28, "1.5 eV": 22, "2 eV": 19, "3 eV": 14, "5 eV": 10}, "colour_CIELAB": {"L*": 77, "a*": -1, "b*": 0, "C*": 1}, "sunlight_absorbed_by_an_opaque_piece_percent": 46, "daylight_through_a_10_nm_film_percent": 23, "width_of_hyperbolic_range_eV": 0.0, "absorption_of_a_small_sphere_in_water_um2_per_um3": {"400 to 700 nm": 14, "700 to 1350 nm": 5.5}, "mean_interband_ε2_from_800_to_2500_nm": 31}, "ground_state": {"method": "r²SCAN", "program": "dft", "energy_above_hull_meV_per_atom": 34, "magnetic_order": "none"}, "notes_on_the_results": {"notes": ["The mean ε₁ first rises through zero at 0.81 eV, but with an ε₂ of 33 that is too damped to count as a plasmon. The lowest zero that is sharp, or has little loss, is the plasmon at 14.38 eV.", "The mean ε₂ of the transitions between bands is already over 1 at 0.3 eV, the lowest energy that is looked at, so no onset is given. A clear window, in which it stays under 1 just above the plasmon, is looked for only where the plasmon lies under 5 eV.", "At 633 nm, by axis, ε is −0.85 + 17i at 18° from c, 5.3 + 23i at 20° from a and 7.5 + 16i along b. Depending on the polarisation, the reflectance runs from 45 to 53%, a contrast of 8 points.", "The absorption of a small sphere of it in water has no strong, clear peak between 0.5 and 5 eV, but rises to 52 μm² per μm³ by 5 eV. The sphere's plasmon needs ε₁ near −3.5 and a small ε₂.", "From 2.19 eV to 4.89 eV, ε₁ is negative for one polarisation and positive for another, and that is the widest of several such stretches. But to count as hyperbolic it has to be larger in size than ε₂ in both, and no such range is 0.05 eV wide. Within that stretch it comes nearest at 4.32 eV, where ε is −2.5 + 9.3i at 20° from a and 1.7 + 9.8i along b."]}, "run_times": {"this_property": ["r²SCAN single point with independent-particle optics (12 atoms, 300 k-points, 176 bands, k·p interpolation between the k-points): 68 s on 16 vCPUs (AMD EPYC)."]}}